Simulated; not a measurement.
{"formula": "ErCu2Si2", "space_group": "I4/mmm", "property": "optical response and colour of a metal", "method": {"name": "r²SCAN", "program": "our DFT code", "known_error": "In our tests on 21 metals, its reflectance near 633 nm missed the measured one by 4 percentage points in the median, but by 19 to 28 in copper, TiN and AuAl₂, and in an earlier test by 38 in VN."}, "notes": ["The spectrum is that of independent particles, without local fields or spin–orbit coupling. The free electrons' damping isn't calculated, but taken as 0.1 eV. The transitions between bands are smeared by 0.1 eV, and their lifetimes, which would smooth peaks and dips, are left out.", "A reflectance is a flat surface's at normal incidence, and the colour is that of its mirror reflection in daylight. They and ε are means over polarisations. The film is free-standing and has that mean ε, and the sunlight is AM1.5G. The sphere is far smaller than the wavelength, and a value for a range is a mean over photon energy. The dip is the lowest clear local minimum from 390 to 750 nm, and its place is only rough.", "r²SCAN puts the filled d bands of Cu too high, so any transitions from them begin too low, in a true metal by some tenths of an eV. The 4f electrons of Er are held in the core, so every transition from or to them is missing.", "The lowest plasmon is taken as the first energy at which ε₁ rises through zero with an ε₂ under 2, or under 5 if that zero is sharp. The strongest peak of energy loss can lie far higher. Over 8 eV ε₁ often grazes zero, so the plasmon can be many eV wide, and another zero could have counted. Its energy hasn't been tested against measurement.", "The remaining notes are on the crystal's structure and ground state.", "Er is calculated as trivalent, with its 4f electrons held in the core, so their moment and levels are left out. Its PAW file is pslibrary's, regenerated with an added f projector that was set by agreement with VASP."], "structure": {"cell": {"a": 3.927, "c": 9.907}, "sites": [["Er", "2a", 0, 0, 0], ["Cu", "4d", 0, 0.5, 0.25], ["Si", "4e", 0, 0, 0.3825]], "relaxed_in": "r²SCAN", "starting_structure": "a calculated one from the Materials Project"}, "values": {"unscreened_plasma_energy_of_free_electrons_eV": 5.01, "least_unscreened_plasma_energy_over_polarisations_eV": 4.88, "polarisation_of_plasmon_and_onset": "none, as they are those of the mean ε", "lowest_plasmon_eV": 17.06, "interband_onset_eV": null, "reflectance_percent": {"450 nm": 47, "550 nm": 46, "633 nm": 54, "650 nm": 54}, "permittivity_at_633_nm": {"ε1": 0.03, "ε2": 20}, "dip_in_reflectance": {"wavelength_nm": 510, "reflectance_percent": 44}, "interband_ε2": {"0.5 eV": 27, "0.75 eV": 24, "1 eV": 19, "1.25 eV": 16, "1.5 eV": 21, "2 eV": 19, "3 eV": 15, "5 eV": 9.8}, "colour_CIELAB": {"L*": 75, "a*": 6, "b*": 1, "C*": 6}, "sunlight_absorbed_by_an_opaque_piece_percent": 46, "daylight_through_a_10_nm_film_percent": 29, "width_of_hyperbolic_range_eV": 0.0, "absorption_of_a_small_sphere_in_water_um2_per_um3": {"400 to 700 nm": 15, "700 to 1350 nm": 6.4}, "mean_interband_ε2_from_800_to_2500_nm": 21}, "ground_state": {"method": "r²SCAN", "program": "our DFT code", "energy_above_hull_meV_per_atom": 0, "magnetic_order_without_4f_moments": "none"}, "repeats": [{"of": "a metal's optical spectrum", "report": ["Where the record gives no value, any figure that this repeat has for it isn't a value either.", "Optical spectrum by independent particles, in VASP with r²SCAN, on the structure that r²SCAN relaxed in our DFT code, without local fields or spin–orbit coupling. It takes from our DFT code what the highest bands add to ε₁. The free electrons' damping isn't calculated, but taken as 0.1 eV. VASP smears the transitions by 0.18 eV, against 0.1 in our DFT code, so more of the lowest ones' absorption can show at 0.5 eV.", "The free electrons' plasma energy is 4.92 eV (5.0 across c and 4.9 along c). The mean ε₁ first rises through zero at 1.18 eV, but with an ε₂ of 18 that is too damped to count as a plasmon. The lowest zero that is sharp, or has little loss, is the plasmon at 17.05 eV.", "The transitions between bands give a mean ε₂ of 22 at 0.5 eV, 19 at 1 eV, 18 at 2 eV, 15 at 3 eV and 9.8 at 5 eV. Up to 8 eV, it has peaks of 25 at 0.7 eV and 21 at 1.7 eV. It is already over 1 at 0.3 eV, the lowest energy that is looked at, so no onset is given. A clear window, in which it stays under 1 just above the plasmon, is looked for only where the plasmon lies under 5 eV.", "At 633 nm (1.96 eV) the mean ε is 0.80 + 19i, which carries no surface plasmon at this wavelength, so that the quality −ε₁/ε₂ counts as 0, and a flat surface reflects 52%, as a mean over polarisations.", "It reflects 47% at 450 nm, 47% at 550 nm and 53% at 650 nm, with a dip to 44% at 508 nm. In daylight that is a lightness L* of 75, with a* = 5 (red is positive and green negative) and b* = 1 (yellow is positive and blue negative), for a chroma of 5.", "An opaque piece absorbs 47% of sunlight (AM1.5G), and a free film 10 nm thick, with its ε averaged over directions, would pass 28% of daylight.", "A sphere of it in water, far smaller than the wavelength, has a cross-section for absorption, in μm² for each μm³, of 14 from 400 to 700 nm and 6.4 from 700 to 1350 nm, as means over photon energy. It has no strong, clear peak between 0.5 and 5 eV, but rises to 53 by 5 eV. The sphere's plasmon needs ε₁ near −3.5 and a small ε₂.", "From 800 to 2500 nm the transitions between bands give a mean ε₂ of 20. Within that range their ε₂ is 22 at 0.5 eV, 23 at 0.75 eV, 19 at 1 eV, 17 at 1.25 eV and 20 at 1.5 eV.", "From 3.02 eV to 3.64 eV, ε₁ is negative for one polarisation and positive for another, and that is the widest of several such stretches. But to count as hyperbolic it has to be larger in size than ε₂ in both, and no such range is 0.05 eV wide. Within that stretch it comes nearest at 3.23 eV, where ε is 1.0 + 13i across c and −1.0 + 13i along c.", "These values are from the mean of the spectra on several k-meshes, whose plasma energies are 4.8, 5.0 and 5.0 eV.", "The f projector that our DFT code uses for Er was set by agreement with VASP, so the two codes aren't wholly independent here."]}], "notes_on_the_results": {"notes": ["The free electrons' plasma energy is 5.01 eV (5.1 across c and 4.9 along c). The mean ε₁ first rises through zero at 1.19 eV, but with an ε₂ of 17 that is too damped to count as a plasmon. The lowest zero that is sharp, or has little loss, is the plasmon at 17.06 eV.", "Up to 8 eV, the mean ε₂ of the transitions between bands has local peaks of 27 at 0.6 eV, 22 at 1.8 eV and 16 at 2.8 eV. It is already over 1 at 0.3 eV, the lowest energy that is looked at, so no onset is given. A clear window, in which it stays under 1 just above the plasmon, is looked for only where the plasmon lies under 5 eV.", "At 633 nm, by axis, ε is 0.43 + 19i across c and −0.79 + 21i along c. Depending on the polarisation, it reflects 53% across c and 55% along c, a contrast of 2 points.", "Between 0.5 and 5 eV, a small sphere of it in water absorbs with its most prominent peak at 1.22 eV, where its cross-section for each volume is 7.8 μm² per μm³ and ε is −2.7 + 11i for the polarisation that absorbs most. By 5 eV that cross-section has risen further, to 53. The sphere's plasmon needs ε₁ near −3.5 and a small ε₂.", "From 2.99 eV to 3.65 eV, ε₁ is negative for one polarisation and positive for another, and that is the widest of several such stretches. But to count as hyperbolic it has to be larger in size than ε₂ in both, and no such range is 0.05 eV wide. Within that stretch it comes nearest at 3.33 eV, where ε is 1.1 + 13i across c and −0.98 + 12i along c."]}, "run_times": {"this_property": ["Our DFT code, r²SCAN single point with independent-particle optics (5 atoms, 864 k-points, 29 empty bands): 2.2 min on 4 vCPUs (AMD EPYC)."]}}